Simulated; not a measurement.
{"formula": "Sr2Rh3PdGe4", "space_group": "P-4m2", "property": "electric field gradients and quadrupole couplings", "method": {"name": "r²SCAN", "program": "our DFT code", "known_error": "In our tests on 74 crystals, 83 quadrupole couplings of various elements lay typically 10% from the measured ones, and within 25% four times in five, though small ones can be far off."}, "notes": ["The gradients are for atoms at rest. Vzz is the tensor's principal value of largest size. A coupling is the size of eQVzz/h, for the isotope's tabulated quadrupole moment Q (Stone, IAEA, INDC(NDS)-0833, 2021). A site's number counts its element's sites in the structure's order.", "The gradient at Pd is what is left of large parts that cancel. In our repeats of gradients over 0.3 × 10²¹ V/m² that passed our other checks, our DFT code's and VASP's sizes differed by over a quarter at 3 of 36 sites of Pd and 12 of 55 of Pt."], "caution": "Some of these results are doubtful; see the notes after them.", "structure": {"cell": {"a": 4.342, "c": 10.072}, "sites": [["Sr", "2g", 0, 0.5, 0.2528], ["Rh", "1a", 0, 0, 0], ["Rh", "2g", 0, 0.5, 0.6244], ["Pd", "1b", 0.5, 0.5, 0], ["Ge", "1c", 0.5, 0.5, 0.5], ["Ge", "1d", 0, 0, 0.5], ["Ge", "2g", 0, 0.5, 0.8735]], "relaxed_in": "r²SCAN", "starting_structure": "a calculated one from the Alexandria database"}, "values": {"sites": {"Sr": {"Vzz_1e21_V_per_m2": 1.54, "asymmetry": 0.4, "isotope": "87Sr", "quadrupole_coupling_size_MHz": 11.4, "highest_NQR_line_MHz": 1.87}, "Rh1": {"Vzz_1e21_V_per_m2": null}, "Rh2": {"Vzz_1e21_V_per_m2": -2.81, "asymmetry": 0.04}, "Pd": {"Vzz_1e21_V_per_m2": 6.86, "asymmetry": 0.0, "isotope": "105Pd", "quadrupole_coupling_size_MHz": 109, "highest_NQR_line_MHz": 32.8}, "Ge1": {"Vzz_1e21_V_per_m2": -6.9, "asymmetry": 0.0, "Vzz_axis": "along c", "isotope": "73Ge", "quadrupole_coupling_size_MHz": 32.7, "highest_NQR_line_MHz": 5.45}, "Ge2": {"Vzz_1e21_V_per_m2": -7.66, "asymmetry": 0.0, "Vzz_axis": "along c", "isotope": "73Ge", "quadrupole_coupling_size_MHz": 36.3, "highest_NQR_line_MHz": 6.05}, "Ge3": {"Vzz_1e21_V_per_m2": -3.93, "asymmetry": 0.99, "isotope": "73Ge", "quadrupole_coupling_size_MHz": 18.6, "highest_NQR_line_MHz": 2.85}}}, "ground_state": {"method": "r²SCAN", "program": "our DFT code", "energy_above_hull_meV_per_atom": 97, "magnetic_order": "none"}, "notes_on_the_results": {"notes": ["In 10²¹ V/m², Vzz comes out as +0.09 (asymmetry 0.00) at Rh1. That isn't given as a value, since it changes much with the k-points.", "By Löwdin's projections, Ge1's p orbital along the axis of Vzz holds 1.01 electrons, and the two across it 0.84 each on average; Ge2's p orbital along the axis of Vzz holds 1.02 electrons, and the two across it 0.84 each on average; Ge3's p orbital along the axis of Vzz holds 0.98 electrons, and the two across it 0.94 each on average. These counts move charge from anions to cations, so they compare only between sites with like neighbours, and to about 0.03 electron. In our tests an imbalance of under 0.2 electron followed the gradient poorly.", "At Sr, Rh2 and Pd, a coarser mesh of k-points may change the gradient by up to a quarter, or by 0.04 × 10²¹ V/m² where it is small.", "Where the asymmetry is near 1, Vzz's sign and axis say little."]}, "run_times": {"this_property": ["Our DFT code, r²SCAN single point with electric field gradients (10 atoms, 2,048 k-points): 23 s on 16 vCPUs (AMD EPYC).", "Our DFT code, r²SCAN single point with electric field gradients (10 atoms, 968 k-points): 50 s on 4 vCPUs (AMD EPYC).", "Our DFT code, r²SCAN single point (10 atoms, 486 k-points): 43 s on 4 vCPUs (AMD EPYC).", "Together these used 12 vCPU-minutes."]}}